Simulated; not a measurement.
{"formula": "Mn2Pd8P", "space_group": "Immm", "property": "altermagnetism and spin splitting", "method": {"name": "r²SCAN", "program": "dft", "known_error": "Its classing of a given order agreed with a second analysis for all 137 antiferromagnets in our tests, so it is as sure as the calculated order and structure."}, "notes": ["The remaining notes are on the crystal's structure and ground state.", "r²SCAN can give a metal moments that are too large, or that the real one lacks, and can choose the wrong order."], "values": {"is_altermagnet": false, "largest_spin_moment_within_a_sphere_μB": 4.2}, "structure": {"cell": {"a": 4.453, "b": 5.59, "c": 13.281}, "sites": [["Mn", "4i", 0, 0, 0.1881], ["Pd", "4g", 0, 0.2493, 0], ["Pd", "4j", 0.5, 0, 0.3118], ["Pd", "8l", 0, 0.2574, 0.3679], ["P", "2c", 0.5, 0.5, 0]], "relaxed_in": "r²SCAN", "starting_structure": "a calculated one from the Alexandria database"}, "ground_state": {"method": "r²SCAN", "program": "dft", "energy_above_hull_meV_per_atom": 60, "magnetic_order": "antiferromagnetic"}, "notes_on_the_results": {"notes": ["In the calculated order, spins are parallel out to 4.45 Å, and opposed in all of the Mn–Mn pairs at 5.00 Å and in none at 5.59 Å. The real crystal's pattern can be another.", "It isn't an altermagnet, since a translation takes one spin's atoms to the other's, which makes the two spins' bands the same at every k-point. None of the orders that were searched is one."]}}